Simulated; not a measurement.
{"formula": "Li2GeO3", "space_group": "Cmc2_1", "property": "the optical frequencies, with the atoms that move in each", "method": {"name": "lattice dynamics at Γ, starting from the crystal as relaxed in HSEsol", "program": "our DFT code", "run_in": "HSEsol", "as_run": ["Our DFT code calculated the vibrations at Γ by perturbation theory in HSEsol, for the relaxed crystal. The force constants come from a coarser k-mesh than usual, and are corrected by the change that r²SCAN shows between the two."], "in_general": "The harmonic frequencies at the zone centre of the primitive cell are calculated in the ground state's own method and magnetic order, for a metal or an insulator. They leave out the longitudinal shift, anharmonicity and the rest of the zone, so they can't show that a crystal is stable. Against 15 or more crystals' measurements, r²SCAN's and HSE06's highest frequency was typically 2 or 3% off, more if soft. Our DFT code gives the force constants, or VASP the forces on displaced atoms, from which our own scripts take them. The scripts impose the crystal's symmetry and the acoustic sum rule, and find the modes."}, "notes": ["Our DFT code calculated the vibrations at Γ by perturbation theory in HSEsol, for the relaxed crystal. The force constants come from a coarser k-mesh than usual, and are corrected by the change that r²SCAN shows between the two."], "values": {"lowest_optical_vibration_at_Γ_in_cm⁻¹": 157, "highest_vibration_at_Γ_without_the_longitudinal_shift_in_cm⁻¹": 833}, "structure": {"cell": {"a": 9.54, "b": 5.417, "c": 4.806}, "sites": [["Li", "8b", 0.176, 0.1577, 0], ["Ge", "4a", 0, 0.3209, 0.4917], ["O", "4a", 0, 0.3663, 0.8629], ["O", "8b", 0.1529, 0.1815, 0.3981]], "relaxed_in": "HSEsol", "starting_structure": "a measured one from the Crystallography Open Database"}, "notes_on_the_results": {"notes": ["Optical vibrations at Γ in cm⁻¹, each with the element that has the largest share of its kinetic energy: 157 (62% Ge), 176 (52% Ge), 242 (87% O), 254 (85% O), 260 (71% Ge), 271 (37% O), 291 (54% O), 300 (62% O), 309 (77% O), 330 (53% O), 347 (70% Li), 368 (66% Li), 368 (88% Li), 373 (58% O), 397 (74% O), 405 (63% O), 416 (71% O), 440 (75% Li), 456 (77% Li), 464 (84% Li), 502 (75% Li), 504 (75% Li), 508 (91% Li), 509 (76% Li), 509 (91% Li), 512 (75% O), 579 (80% O), 707 (93% O), 749 (88% O), 821 (98% O), 832 (79% O), 832 (79% O), 833 (91% O). In a polar crystal these are the transverse frequencies.", "Each element's frequency in cm⁻¹, if one of its atoms moved in every primitive cell, all in step, with the other atoms held, as a root mean square over sites and directions: Li 426, Ge 372 and O 528. The root mean square of all the frequencies at Γ, with the three acoustic ones as zero, is 472 cm⁻¹."]}, "run_times": {"this_calculation": ["Our DFT code, HSEsol DFPT Γ-point phonons with their ground state (12 atoms, 36 k-points): 6.6 min on 16 vCPUs (AMD EPYC).", "Our DFT code, r²SCAN DFPT Γ-point phonons with their ground state (12 atoms, 36 k-points): 4.0 min on 4 vCPUs (AMD EPYC).", "Our DFT code, r²SCAN DFPT Γ-point phonons with their ground state (12 atoms, 96 k-points): 72 s on 16 vCPUs (AMD EPYC).", "Together these used 2.3 vCPU-hours."]}}